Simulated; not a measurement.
{"formula": "Ca2InOsO6", "space_group": "P2_1/c", "property": "altermagnetism and spin splitting", "method": {"name": "r²SCAN", "program": "dft", "known_error": "Its classing of a given order agreed with a second analysis for all 137 antiferromagnets in our tests, so it is as sure as the calculated order and structure."}, "notes": ["These values belong to the calculated collinear order, which may well not be the real one, and another order would have others.", "The values leave out spin–orbit coupling.", "The remaining notes are on the crystal's structure and ground state.", "With spin–orbit coupling a gap in r²SCAN is usually too narrow, so it needn't be nearer the real one than the gap without.", "The magnetic orders were compared without spin–orbit coupling, which is strong on Os, and can change which is lowest.", "r²SCAN can choose the wrong magnetic order, or give one to a crystal that really has none."], "caution": "The crystal's structure or ground state is in some doubt; see the notes after the results.", "values": {"is_altermagnet": false, "largest_spin_moment_within_a_sphere_μB": 1.38, "best_other_order_less_best_altermagnet_meV_per_magnetic_atom": -2.1}, "structure": {"cell": {"a": 5.476, "b": 5.691, "c": 9.564, "beta": 124.81}, "sites": [["Ca", "4e", 0.2646, 0.0584, 0.7487], ["In", "2a", 0, 0, 0], ["Os", "2d", 0.5, 0, 0.5], ["O", "4e", 0.1559, 0.0402, 0.2623], ["O", "4e", 0.2607, 0.6887, 0.0523], ["O", "4e", 0.376, 0.2128, 0.0588]], "relaxed_in": "r²SCAN", "starting_structure": "a calculated one from the Materials Project"}, "ground_state": {"method": "r²SCAN", "program": "dft", "energy_above_hull_meV_per_atom": 0, "magnetic_order": "antiferromagnetic"}, "notes_on_the_results": {"notes": ["In the calculated order, spins are opposed in all of the Os–Os pairs at 5.48 Å and in half at 5.57 Å. The real crystal's pattern can be another.", "It isn't an altermagnet, since a translation takes one spin's atoms to the other's, which makes the two spins' bands the same at every k-point. Of the orders that were searched, the best altermagnet lies 2.1 meV per Os higher. That compares the best order of each sort on the structure and k-points of the search's rougher runs, and so leaves out what each gains by relaxing. The two oppose about the same shares of the near pairs of spins, so a list of orders by those shares may show them as one.", "The remaining notes are on the crystal's structure and ground state.", "The ground state's band edges weren't searched for again with spin–orbit coupling, so its gap with that may be too wide.", "Without a U, the gap in r²SCAN of a compound with moments on an open d shell can be several times too narrow."]}}